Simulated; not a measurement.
{"subject": "Diffusion of Ni along the coincidence interface of Cu(001) with TiN(001)", "series": ["Solutes and the host's own atoms diffusing along the coincidence interface of Cu(001) with TiN(001), in which the moving element changes", "Diffusion of Ni along interfaces of Cu (fcc), in which the liner or cap changes"], "method": "Plane-wave PAW r²SCAN, at a cutoff of 510 eV, with no spin–orbit coupling, zero-point energy, tunnelling or entropy. The periodic cell has 177 sites and one defect, 9.1 Å from its images. Its size is fixed, as are the atoms at its second interface, 15.0 Å away through the Cu and 8.7 Å on the other side. The perfect crystal's cell has 108 sites, and meshes that are about as dense. A learned potential proposed the defect's forms and the hops between them, some of several atoms at once, from 4.5 Å into the Cu, where heights are negative, to 1.0 Å beyond the interface. The guest wasn't tried on the sites of the TiN or inside that, where it may lie lower. An optimiser of ours then relaxed on r²SCAN's forces the forms that might be lowest, and the forms and saddles of the lowest routes, aiming at 0.03 eV/Å, on 5 k-points and with a Gaussian smearing of 0.25 eV. It passed by those of the host's hops that the potential, corrected by the case's DFT results, put about 0.3 eV or more under their route's top. Hops in which atoms pass from site to site in a ring round the cell were left out. Each relaxed hop was traced from end to end, in steps that move no atom by more than about 1 Å, so a short one may have no points but its ends and its top. No frequencies were calculated. Each energy is a single point on 30 k-points, with a search for lower electronic states, extrapolated from a smearing of 0.15 eV. There the program solves a few k-points and interpolates to the rest, and the search's trials take a coarser mesh. The other methods are such single points on r²SCAN's deciding structures, on 30 k-points, scaled to their own volume of Cu: PBEsol (480 eV, lengths × 0.9964) and RPBE (480 eV, lengths × 1.0269). Lengths, charges and moments are r²SCAN's. A route is a chain of hops that carries Ni on without end, at least partly along the named direction, and its migration barrier is its highest point over that defect's lowest form. A guest and its vacancy or extra atom travel together, within about half the cell's width, so routes on which they part are left out. Each activation energy counts from the lowest state in its own cell, so where the interface binds the mover it can have a higher one than the crystal and still carry more. An activation energy adds the cost of forming that defect from the lowest state of Ni in the same cell, with the host's atoms taken from or given to the perfect crystal.", "known_errors": "In random cases without a gap, a second search, twice as hard and on another potential, changed the easiest direction's value by 0.03 eV on average (2% of the mean value), and by over 0.1 eV in 4 of 32, and the other direction's by 0.02 eV on average (1% of the mean value), and by over 0.1 eV in 3 of 32. In tests, mostly of metals' grain boundaries, a new search in a cell of about twice the area changed the easiest direction's value by 0.15 eV on average (8% of the mean value), and by over 0.1 eV in 7 of 12, and the other direction's by 0.13 eV on average (6% of the mean value), and by over 0.1 eV in 3 of 11. One ordered boundary or interface at 0 K isn't a real one, which is more disordered and has many routes.", "lab_check": "This sort missed its lab check, of activation energies along wires' interfaces. Differences between liners or caps were off by 0.39 eV, or 128% of their measured size. Real liners and caps are often amorphous, and ours are crystals.", "clean_interface": {"method": "r²SCAN", "surface_cells_of_wire_and_partner": [13, 9], "angle_between_their_shortest_lattice_vectors_deg": 33.7, "wire_strain_percent": 0, "partner_principal_strains_percent": [1.5, 1.5], "wire_thickness_A": 15.0, "partner_thickness_A": 8.6, "wire_atoms_in_a_full_layer": 13, "wire_atoms_added_at_the_interface": 1, "wires_outer_layers": [{"atoms": 14, "spacing_from_the_partners_first_layer_A": 2.32}], "pairs_across_the_interface": {"Cu-N": {"shortest_A": 1.99, "within_2.44_A": {"pairs_per_nm2": 7.2, "mean_A": 2.01}}, "Cu-Ti": {"shortest_A": 2.67, "within_3.5_A": {"pairs_per_nm2": 45.7, "mean_A": 2.96}}}, "work_of_separation_J_m2": 1.44, "parted_face": "The faces keep the interface's own arrangement or number of atoms, so they aren't both perfect.", "work_of_adhesion_against_a_perfect_face_J_m2": 1.32, "work_of_parting_one_layer_within_the_wire_J_m2": 2.85, "found_by": "learned potentials' searches over translations and the number of the wire's atoms, with the lowest forms relaxed in r²SCAN. The orientation and termination were chosen, and the interface was kept sharp."}, "in_the_perfect_crystal": [{"defect": "Ni on a site", "searched": {"PET-MAD": {"starts": 5, "forms": 1}, "r²SCAN": {"forms": 1}}, "forms": [{"form": "A", "Ni": {"neighbours_A": {"Cu": [2.51, 2.51, 2.51, 2.51, 2.52, 2.52, 2.52, 2.52, 2.52, 2.52, 2.52, 2.52]}, "next_atom_beyond_those_A": 3.57, "Voronoi_volume_A3": 11.3, "from_the_nearest_Cu_site_A": 0.0, "Bader_charge_e": -0.08, "moment_muB": 0.0}, "over_the_lowest_form_eV": {"r²SCAN": 0.0}}], "lowest_form_over_the_lowest_state_of_Ni_here_eV": {"r²SCAN": 0.0, "PBEsol": 0.0, "RPBE": 0.0}}, {"defect": "Ni in place of Cu, with one Cu vacancy", "searched": {"PET-MAD": {"starts": 20, "forms": 6, "paths": 10}, "r²SCAN": {"forms": 6, "paths": 2}}, "forms": [{"form": "A", "Ni": {"neighbours_A": {"Cu": [2.51, 2.51, 2.51, 2.51, 2.51, 2.51, 2.51, 2.51, 2.52, 2.52, 2.52, 2.52]}, "next_atom_beyond_those_A": 3.57, "Voronoi_volume_A3": 11.2, "from_the_nearest_Cu_site_A": 0.01, "Bader_charge_e": -0.09, "moment_muB": 0.0}, "emptiest_Cu_site_before_it_was_emptied": {"neighbours_A": {"Cu": [2.53, 2.53, 2.53, 2.53, 2.53, 2.53, 2.53, 2.53, 2.53, 2.53, 2.53, 2.53]}, "next_atom_beyond_those_A": 3.58, "Voronoi_volume_A3": 11.4}, "nearest_atom_to_that_site_now_A": 2.49, "Ni_to_that_A": 3.57, "over_the_lowest_form_eV": {"r²SCAN": 0.0}}, {"form": "B", "Ni": {"neighbours_A": {"Cu": [2.51, 2.51, 2.51, 2.51, 2.51, 2.52, 2.52, 2.52, 2.52, 2.52, 2.52, 2.54]}, "next_atom_beyond_those_A": 3.57, "Voronoi_volume_A3": 11.3, "from_the_nearest_Cu_site_A": 0.0, "Bader_charge_e": -0.08, "moment_muB": 0.0}, "emptiest_Cu_site_before_it_was_emptied": {"neighbours_A": {"Cu": [2.53, 2.53, 2.53, 2.53, 2.53, 2.53, 2.53, 2.53, 2.53, 2.53, 2.53, 2.53]}, "next_atom_beyond_those_A": 3.58, "Voronoi_volume_A3": 11.4}, "nearest_atom_to_that_site_now_A": 2.49, "Ni_to_that_A": 5.06, "over_the_lowest_form_eV": {"r²SCAN": 0.04}}, {"form": "C", "Ni": {"neighbours_A": {"Cu": [2.49, 2.49, 2.49, 2.49, 2.51, 2.51, 2.51, 2.51, 2.51, 2.51, 2.51]}, "next_atom_beyond_those_A": 3.56, "Voronoi_volume_A3": 11.9, "from_the_nearest_Cu_site_A": 0.0, "Bader_charge_e": -0.08, "moment_muB": 0.0}, "emptiest_Cu_site_before_it_was_emptied": {"neighbours_A": {"Cu": [2.53, 2.53, 2.53, 2.53, 2.53, 2.53, 2.53, 2.53, 2.53, 2.53, 2.53, 2.53]}, "next_atom_beyond_those_A": 3.58, "Voronoi_volume_A3": 11.4}, "nearest_atom_to_that_site_now_A": 2.48, "Ni_to_that_A": 2.53, "over_the_lowest_form_eV": {"r²SCAN": 0.09}}], "lowest_form_over_the_lowest_state_of_Ni_here_eV": {"r²SCAN": 1.14, "PBEsol": 1.24, "RPBE": 0.99}, "main_hops": [{"hop": 1, "between_forms": ["C", "C"], "atoms_that_move_A": [["Ni", 2.52]], "Ni_at_the_top": {"neighbours_A": {"Cu": [2.33, 2.33, 2.33, 2.33, 2.69, 2.7, 2.7, 2.7]}, "next_atom_beyond_those_A": 3.3, "Voronoi_volume_A3": 14.2, "Bader_charge_e": 0.02, "moment_muB": -0.0}, "top_over_its_two_ends_eV": {"r²SCAN": [1.05, 1.05]}, "top_over_the_lowest_form_eV": {"r²SCAN": 1.14}}], "lowest_route_in_any_direction": {"hops_in_a_repeat": 5, "repeat_A": 2.53, "highest_hop": 1, "migration_barrier_eV": {"r²SCAN": 1.14, "PBEsol": 1.14, "RPBE": 0.99}}}, {"defect": "Ni as an interstitial, or on a site beside an interstitial Cu atom", "not_calculated": "The learned potential put this defect's forms, and any routes that it found, over 1 eV above another's."}], "at_the_interface": [{"defect": "Ni on a site", "searched": {"PET-MAD": {"starts": 30, "forms": 14}, "r²SCAN": {"forms": 5}}, "forms": [{"form": "A", "Ni": {"height_A": -0.66, "neighbours_A": {"N": [1.87]}, "next_atom_beyond_those_A": 2.38, "Voronoi_volume_A3": 11.6, "from_the_nearest_Cu_site_A": 0.12, "Bader_charge_e": -0.1, "moment_muB": 0.0}, "over_the_lowest_form_eV": {"r²SCAN": 0.0}}, {"form": "B", "Ni": {"height_A": -0.7, "neighbours_A": {"N": [1.86]}, "next_atom_beyond_those_A": 2.4, "Voronoi_volume_A3": 12.4, "from_the_nearest_Cu_site_A": 0.14, "Bader_charge_e": -0.02, "moment_muB": 0.0}, "over_the_lowest_form_eV": {"r²SCAN": 0.02}}, {"form": "C", "Ni": {"height_A": -0.72, "neighbours_A": {"N": [1.89]}, "next_atom_beyond_those_A": 2.4, "Voronoi_volume_A3": 12.5, "from_the_nearest_Cu_site_A": 0.17, "Bader_charge_e": -0.0, "moment_muB": 0.0}, "over_the_lowest_form_eV": {"r²SCAN": 0.06}}], "lowest_form_over_the_lowest_state_of_Ni_here_eV": {"r²SCAN": 0.0, "PBEsol": 0.0, "RPBE": 0.0}}, {"defect": "Ni in place of Cu, with one Cu vacancy", "searched": {"PET-MAD": {"starts": 292, "forms": 251, "paths": 400}, "r²SCAN": {"forms": 29, "paths": 10, "further_tops_looked_at": 4}}, "forms": [{"form": "A", "Ni": {"height_A": -0.66, "neighbours_A": {"N": [1.87]}, "next_atom_beyond_those_A": 2.35, "Voronoi_volume_A3": 11.7, "from_the_nearest_Cu_site_A": 0.14, "Bader_charge_e": -0.09, "moment_muB": 0.0}, "emptiest_Cu_site_before_it_was_emptied": {"height_A": -1.56, "neighbours_A": {"Cu": [2.34, 2.36, 2.4, 2.42, 2.43, 2.45, 2.57, 2.57, 2.81], "Ti": [2.69]}, "next_atom_beyond_those_A": 3.22, "Voronoi_volume_A3": 11.8}, "nearest_atom_to_that_site_now_A": 2.01, "Ni_to_that_A": 4.74, "over_the_lowest_form_eV": {"r²SCAN": 0.0}}, {"form": "B", "Ni": {"height_A": -0.7, "neighbours_A": {"N": [1.88]}, "next_atom_beyond_those_A": 2.38, "Voronoi_volume_A3": 12.7, "from_the_nearest_Cu_site_A": 0.47, "Bader_charge_e": -0.03, "moment_muB": -0.0}, "emptiest_Cu_site_before_it_was_emptied": {"height_A": -1.44, "neighbours_A": {"Cu": [2.35, 2.36, 2.41, 2.51, 2.51, 2.59, 2.61, 2.69, 2.81], "Ti": [2.67]}, "next_atom_beyond_those_A": 3.06, "Voronoi_volume_A3": 12.7}, "nearest_atom_to_that_site_now_A": 1.67, "Ni_to_that_A": 3.95, "host_atoms_well_off_their_sites": 1, "over_the_lowest_form_eV": {"r²SCAN": 0.06}}, {"form": "C", "Ni": {"height_A": -0.69, "neighbours_A": {"N": [1.87]}, "next_atom_beyond_those_A": 2.42, "Voronoi_volume_A3": 13.0, "from_the_nearest_Cu_site_A": 1.15, "Bader_charge_e": -0.03, "moment_muB": 0.0}, "emptiest_Cu_site_before_it_was_emptied": {"height_A": -1.44, "neighbours_A": {"Cu": [2.35, 2.36, 2.41, 2.51, 2.51, 2.59, 2.61, 2.69, 2.81], "Ti": [2.67]}, "next_atom_beyond_those_A": 3.06, "Voronoi_volume_A3": 12.7}, "nearest_atom_to_that_site_now_A": 1.68, "Ni_to_that_A": 1.68, "over_the_lowest_form_eV": {"r²SCAN": 0.08}}, {"form": "D", "Ni": {"height_A": -0.66, "neighbours_A": {"N": [1.87]}, "next_atom_beyond_those_A": 2.34, "Voronoi_volume_A3": 11.6, "from_the_nearest_Cu_site_A": 0.11, "Bader_charge_e": -0.1, "moment_muB": 0.0}, "emptiest_Cu_site_before_it_was_emptied": {"height_A": -0.87, "neighbours_A": {"N": [2.05], "Cu": [2.43, 2.52, 2.54, 2.56, 2.63, 2.77]}, "next_atom_beyond_those_A": 2.8, "Voronoi_volume_A3": 12.8}, "nearest_atom_to_that_site_now_A": 2.03, "Ni_to_that_A": 4.03, "over_the_lowest_form_eV": {"r²SCAN": 0.65}}, {"form": "E", "Ni": {"height_A": -1.25, "neighbours_A": {"Cu": [2.51, 2.51, 2.52, 2.52, 2.52, 2.52, 2.59, 2.59], "Ti": [2.8, 2.81], "N": [2.88, 2.89]}, "next_atom_beyond_those_A": 3.57, "Voronoi_volume_A3": 13.0, "from_the_nearest_Cu_site_A": 1.31, "Bader_charge_e": -0.19, "moment_muB": -0.0}, "emptiest_Cu_site_before_it_was_emptied": {"height_A": -0.77, "neighbours_A": {"N": [1.99]}, "next_atom_beyond_those_A": 2.41, "Voronoi_volume_A3": 12.0}, "nearest_atom_to_that_site_now_A": 1.32, "Ni_to_that_A": 1.32, "over_the_lowest_form_eV": {"r²SCAN": 0.7}}], "lowest_form_over_the_lowest_state_of_Ni_here_eV": {"r²SCAN": 0.31, "PBEsol": 0.3, "RPBE": 0.33}, "main_hops": [{"hop": 1, "between_forms": ["one that isn't listed", "one that isn't listed"], "atoms_that_move_A": [["Cu", 1.9]], "Cu_at_the_top": {"height_A": -1.37, "neighbours_A": {"Cu": [2.33, 2.37, 2.44, 2.61, 2.62, 2.81, 2.94], "Ni": [2.43], "Ti": [2.59]}, "next_atom_beyond_those_A": 2.95, "Voronoi_volume_A3": 13.7, "Bader_charge_e": -0.12, "moment_muB": -0.0}, "top_over_the_lowest_form_eV": {"r²SCAN": 0.81}}, {"hop": 2, "between_forms": ["one that isn't listed", "C"], "atoms_that_move_A": [["Cu", 2.04], ["Cu", 2.0], ["Cu", 1.91], ["Cu", 1.09]], "Cu_at_the_top": {"height_A": -1.12, "neighbours_A": {"Cu": [2.31, 2.42, 2.46, 2.51, 2.57, 2.62], "Ni": [2.34], "N": [2.57], "Ti": [2.58]}, "next_atom_beyond_those_A": 3.05, "Voronoi_volume_A3": 12.4, "Bader_charge_e": -0.14, "moment_muB": -0.0}, "top_over_the_lowest_form_eV": {"r²SCAN": 0.83}}, {"hop": 3, "between_forms": ["one that isn't listed", "one that isn't listed"], "atoms_that_move_A": [["Ni", 1.66], ["Cu", 1.55], ["Cu", 1.34], ["Cu", 1.33], ["Cu", 1.16]], "Ni_at_the_top": {"height_A": -0.98, "neighbours_A": {"N": [2.31], "Cu": [2.39, 2.52, 2.57, 2.59, 2.62, 2.76, 2.84, 2.91], "Ti": [2.51, 2.85]}, "next_atom_beyond_those_A": 3.01, "Voronoi_volume_A3": 13.0, "Bader_charge_e": -0.11, "moment_muB": 0.0}, "top_over_the_lowest_form_eV": {"r²SCAN": 0.86}}, {"hop": 4, "between_forms": ["E", "D"], "atoms_that_move_A": [["Cu", 1.98], ["Ni", 1.36]], "Ni_at_the_top": {"height_A": -0.69, "neighbours_A": {"N": [1.89]}, "next_atom_beyond_those_A": 2.33, "Voronoi_volume_A3": 12.4, "Bader_charge_e": -0.04, "moment_muB": 0.0}, "top_over_its_two_ends_eV": {"r²SCAN": [0.19, 0.24]}, "top_over_the_lowest_form_eV": {"r²SCAN": 0.89}}], "lowest_route_along_[110]": {"hops_in_a_repeat": 20, "repeat_A": {"[110]": 7.59, "[-110]": 5.06}, "highest_hop": 4, "migration_barrier_eV": {"r²SCAN": 0.89, "PBEsol": 0.94, "RPBE": 0.83}}, "lowest_route_along_[-110]": {"hops_in_a_repeat": 20, "repeat_A": {"[110]": 7.59, "[-110]": 5.06}, "highest_hop": 4, "migration_barrier_eV": {"r²SCAN": 0.89, "PBEsol": 0.94, "RPBE": 0.83}}}, {"defect": "Ni as an interstitial, or on a site beside an interstitial Cu atom", "searched": {"PET-MAD": {"starts": 252, "forms": 113, "paths": 781}, "r²SCAN": {"forms": 13, "paths": 8, "further_tops_looked_at": 4}}, "forms": [{"form": "A", "Ni": {"height_A": -0.6, "neighbours_A": {"N": [1.84]}, "next_atom_beyond_those_A": 2.3, "Voronoi_volume_A3": 11.6, "from_the_nearest_Cu_site_A": 1.17, "Bader_charge_e": -0.07, "moment_muB": 0.0}, "Cu_atom_farthest_off_a_site": {"height_A": -1.44, "neighbours_A": {"Cu": [2.3, 2.3, 2.36, 2.56, 2.58, 2.62, 2.65], "Ni": [2.32], "Ti": [2.59]}, "next_atom_beyond_those_A": 3.13, "Voronoi_volume_A3": 12.1, "from_the_nearest_Cu_site_A": 1.21}, "Ni_to_that_A": 2.32, "host_atoms_well_off_their_sites": 2, "over_the_lowest_form_eV": {"r²SCAN": 0.0}}, {"form": "B", "Ni": {"height_A": -0.64, "neighbours_A": {"N": [1.87]}, "next_atom_beyond_those_A": 2.36, "Voronoi_volume_A3": 11.8, "from_the_nearest_Cu_site_A": 0.3, "Bader_charge_e": -0.07, "moment_muB": 0.0}, "Cu_atom_farthest_off_a_site": {"height_A": -1.45, "neighbours_A": {"Cu": [2.3, 2.3, 2.33, 2.33, 2.59, 2.59, 2.61, 2.63], "Ti": [2.59]}, "next_atom_beyond_those_A": 3.25, "Voronoi_volume_A3": 12.2, "from_the_nearest_Cu_site_A": 1.28}, "Ni_to_that_A": 4.77, "host_atoms_well_off_their_sites": 3, "over_the_lowest_form_eV": {"r²SCAN": 0.03}}, {"form": "C", "Ni": {"height_A": -0.71, "neighbours_A": {"N": [1.87]}, "next_atom_beyond_those_A": 2.41, "Voronoi_volume_A3": 12.4, "from_the_nearest_Cu_site_A": 0.35, "Bader_charge_e": -0.01, "moment_muB": -0.0}, "Cu_atom_farthest_off_a_site": {"height_A": -1.45, "neighbours_A": {"Cu": [2.29, 2.3, 2.33, 2.33, 2.58, 2.59, 2.62, 2.64], "Ti": [2.59]}, "next_atom_beyond_those_A": 3.22, "Voronoi_volume_A3": 12.2, "from_the_nearest_Cu_site_A": 1.28}, "Ni_to_that_A": 4.77, "host_atoms_well_off_their_sites": 3, "over_the_lowest_form_eV": {"r²SCAN": 0.05}}, {"form": "D", "Ni": {"height_A": -0.57, "neighbours_A": {"N": [1.83]}, "next_atom_beyond_those_A": 2.28, "Voronoi_volume_A3": 11.5, "from_the_nearest_Cu_site_A": 1.48, "Bader_charge_e": -0.09, "moment_muB": 0.0}, "host_atoms_well_off_their_sites": 7, "over_the_lowest_form_eV": {"r²SCAN": 0.25}}, {"form": "E", "Ni": {"height_A": -1.45, "neighbours_A": {"Cu": [2.25, 2.31, 2.39, 2.39, 2.42, 2.45, 2.5, 2.72], "Ti": [2.46]}, "next_atom_beyond_those_A": 3.03, "Voronoi_volume_A3": 11.3, "from_the_nearest_Cu_site_A": 0.6, "Bader_charge_e": -0.37, "moment_muB": -0.0}, "Cu_atom_farthest_off_a_site": {"height_A": -1.45, "neighbours_A": {"Cu": [2.29, 2.29, 2.33, 2.33, 2.56, 2.58, 2.6, 2.64], "Ti": [2.59]}, "next_atom_beyond_those_A": 3.23, "Voronoi_volume_A3": 12.1, "from_the_nearest_Cu_site_A": 1.27}, "Ni_to_that_A": 4.35, "host_atoms_well_off_their_sites": 3, "over_the_lowest_form_eV": {"r²SCAN": 0.48}}], "lowest_form_over_the_lowest_state_of_Ni_here_eV": {"r²SCAN": 0.43, "PBEsol": 0.44, "RPBE": 0.28}, "main_hops": [{"hop": 1, "between_forms": ["one that isn't listed", "one that isn't listed"], "atoms_that_move_A": [["Cu", 1.79], ["Ni", 0.8]], "Ni_at_the_top": {"height_A": -0.52, "neighbours_A": {"N": [1.82]}, "next_atom_beyond_those_A": 2.2, "Voronoi_volume_A3": 11.0, "Bader_charge_e": -0.14, "moment_muB": 0.0}, "top_over_the_lowest_form_eV": {"r²SCAN": 1.02}}, {"hop": 2, "between_forms": ["E", "one that isn't listed"], "atoms_that_move_A": [["Cu", 1.95], ["Cu", 1.11], ["Cu", 0.88]], "Cu_at_the_top": {"height_A": -1.33, "neighbours_A": {"Cu": [2.23, 2.33, 2.35, 2.44, 2.52], "Ni": [2.34], "Ti": [2.58]}, "next_atom_beyond_those_A": 2.85, "Voronoi_volume_A3": 12.2, "Bader_charge_e": -0.2, "moment_muB": -0.0}, "top_over_the_lowest_form_eV": {"r²SCAN": 1.03}}, {"hop": 3, "between_forms": ["D", "E"], "atoms_that_move_A": [["Ni", 2.1], ["Cu", 0.89], ["Cu", 0.83]], "Ni_at_the_top": {"height_A": -1.0, "neighbours_A": {"Cu": [2.29, 2.31, 2.31, 2.38, 2.46, 2.61], "Ti": [2.34], "N": [2.57]}, "next_atom_beyond_those_A": 2.96, "Voronoi_volume_A3": 11.7, "Bader_charge_e": -0.24, "moment_muB": 0.0}, "top_over_its_two_ends_eV": {"r²SCAN": [0.84, 0.6]}, "top_over_the_lowest_form_eV": {"r²SCAN": 1.09}}, {"hop": 4, "between_forms": ["one that isn't listed", "A"], "atoms_that_move_A": [["Cu", 2.12], ["Cu", 2.03], ["Cu", 1.04]], "Cu_at_the_top": {"height_A": -0.96, "neighbours_A": {"Cu": [2.29, 2.3, 2.48, 2.51, 2.59], "N": [2.36], "Ni": [2.44], "Ti": [2.53]}, "next_atom_beyond_those_A": 2.91, "Voronoi_volume_A3": 12.1, "Bader_charge_e": -0.06, "moment_muB": -0.0}, "top_over_the_lowest_form_eV": {"r²SCAN": 1.1}}], "lowest_route_along_[110]": {"highest_hop": 4, "migration_barrier_eV": {"r²SCAN": 1.1, "PBEsol": 1.12, "RPBE": 1.01}}, "lowest_route_along_[-110]": {"highest_hop": 4, "migration_barrier_eV": {"r²SCAN": 1.1, "PBEsol": 1.12, "RPBE": 1.01}}}], "result": {"in the perfect crystal": {"carried_in_r²SCAN_by": "Ni in place of Cu, with one Cu vacancy", "activation_energy_eV": {"r²SCAN": 2.28, "PBEsol": 2.38, "RPBE": 1.98}}, "along [110]": {"carried_in_r²SCAN_by": "Ni in place of Cu, with one Cu vacancy", "activation_energy_eV": {"r²SCAN": 1.19, "PBEsol": 1.24, "RPBE": 1.16}}, "along [-110]": {"carried_in_r²SCAN_by": "Ni in place of Cu, with one Cu vacancy", "activation_energy_eV": {"r²SCAN": 1.19, "PBEsol": 1.24, "RPBE": 1.16}}, "segregation_energy_eV_negative_if_bound": {"r²SCAN": -0.37, "PBEsol": -0.35, "RPBE": -0.34}, "easiest_top_over_the_lowest_state_in_the_perfect_crystal_eV": {"r²SCAN": 0.82, "PBEsol": 0.9, "RPBE": 0.82}, "easiest_direction_less_the_perfect_crystal_eV": {"r²SCAN": -1.09, "PBEsol": -1.14, "RPBE": -0.82}, "agreement": "The methods agree on the sign. In r²SCAN, PBEsol and RPBE the activation energy is lower along the interface. They span 0.32 eV, or 28% of the largest.", "with_the_segregation_energy_counted": {"about": "That difference plus the segregation energy is the change in the activation energy of the flux of Ni, while it's dilute and in equilibrium with the perfect crystal. A strongly bound one soon fills its sites, and then gains less.", "easiest_direction_less_the_perfect_crystal_eV": {"r²SCAN": -1.46, "PBEsol": -1.49, "RPBE": -1.16}, "agreement": "The methods agree on the sign. In r²SCAN, PBEsol and RPBE that flux has a lower activation energy along the interface. They span 0.33 eV, or 22% of the largest."}, "log10_rates": {"about": "The common logarithm of (kT/h) exp(−E/kT), per second, with that activation energy as E. The prefactor is assumed, and entropies and correlation are left out, so it may be off by a few powers of ten.", "at_100_C": {"easiest direction": {"r²SCAN": -3.2, "PBEsol": -3.9, "RPBE": -2.8, "spread": 1.1}, "perfect crystal": {"r²SCAN": -17.9, "PBEsol": -19.3, "RPBE": -13.9, "spread": 5.4}}, "at_400_C": {"easiest direction": {"r²SCAN": 4.2, "PBEsol": 3.9, "RPBE": 4.5, "spread": 0.6}, "perfect crystal": {"r²SCAN": -3.9, "PBEsol": -4.7, "RPBE": -1.7, "spread": 3.0}}}}, "structures": {"of": "Ni in place of Cu, with one Cu vacancy, at the interface, relaxed in r²SCAN", "cell_A": [[-7.5849, 5.0566, 0.0], [-5.0566, -7.5849, 0.0], [3.7924, -2.5283, 23.6599]], "interface_at_z_A": 11.83, "symbols": "Ti N Ti N Ti N Ti N Ti N Ti N Ti N Ti N Ti N Cu Cu Cu Cu Cu Cu Cu Cu Cu Cu Cu Cu Cu Ti N Ti N Ti N Ti N Ti N Ti N Ti N Ti N Ti N Ti N Ti N Ti N Ti N Ti N Ti N Ti N Ti N Ti N Ti N Ti N Ti N Ti N Ti N Ti N Ti N Ti N Ti N Cu Cu Cu Cu Cu Cu Cu Cu Cu Cu Cu Cu Cu Cu Cu Cu Cu Cu Cu Cu Cu Cu Cu Cu Cu Cu Cu Cu Cu Cu Cu Cu Cu Cu Cu Cu Cu Cu Cu Cu Cu Cu Cu Cu Cu Cu Cu Cu Cu Cu Cu Cu Cu Cu Cu Cu Cu Cu Cu Cu Cu Cu Cu Cu Cu Cu Cu Cu Cu Cu Cu Cu Cu Cu Cu Cu Cu Cu Cu Cu Cu Cu Cu Cu Cu Cu Cu Cu Cu Cu Ni", "lowest_form_A": [[10.54, 2.14, 19.23], [12.64, 2.53, 19.19], [7.21, -2.96, 19.23], [9.26, -2.53, 19.24], [8.89, -0.43, 19.23], [10.96, -0.0, 19.24], [13.02, 0.43, 19.23], [10.11, -6.74, 19.23], [9.68, -4.68, 19.23], [11.78, -4.2, 19.31], [11.34, -2.1, 19.23], [13.5, -1.66, 19.32], [8.01, 3.84, 19.24], [10.11, 4.21, 19.23], [4.63, -1.31, 19.24], [6.72, -0.87, 19.32], [6.32, 1.26, 19.27], [8.45, 1.66, 19.31], [6.32, 1.26, 21.86], [13.81, -1.35, 21.41], [8.88, -1.25, 21.75], [8.76, 1.35, 21.41], [8.83, 3.83, 21.75], [11.39, -6.36, 21.75], [11.34, -1.28, 21.75], [11.37, 1.24, 21.68], [6.3, -3.79, 21.67], [6.41, -1.18, 21.41], [13.93, 1.26, 21.67], [8.85, -3.77, 21.68], [11.46, -3.88, 21.41], [4.28, 0.86, 12.96], [6.33, 1.25, 13.0], [5.91, 3.35, 13.01], [8.02, 3.77, 13.02], [2.54, -1.62, 12.97], [4.64, -1.28, 13.0], [6.75, -0.84, 13.0], [8.85, -0.44, 12.96], [8.38, 1.66, 12.98], [10.55, 2.1, 12.96], [10.13, 4.12, 12.97], [7.17, -2.95, 12.98], [9.28, -2.58, 12.98], [11.38, -2.13, 12.93], [10.94, 0.01, 12.94], [13.08, 0.4, 12.96], [12.63, 2.51, 12.99], [9.67, -4.64, 12.91], [6.32, 1.25, 15.1], [8.43, 1.67, 15.04], [8.01, 3.8, 15.06], [10.12, 4.2, 15.02], [4.64, -1.28, 15.04], [6.75, -0.85, 15.05], [8.86, -0.43, 15.06], [10.96, -0.01, 15.01], [10.53, 2.08, 15.08], [12.65, 2.52, 15.02], [7.16, -2.95, 15.06], [9.28, -2.54, 15.01], [11.38, -2.11, 15.05], [5.9, 3.36, 15.05], [13.06, 0.41, 15.05], [2.53, -1.69, 15.02], [9.71, -4.64, 15.06], [4.22, 0.84, 15.03], [8.42, 1.68, 17.18], [10.53, 2.1, 17.19], [10.12, 4.2, 17.16], [7.17, -2.95, 17.18], [6.74, -0.84, 17.18], [8.85, -0.43, 17.18], [10.95, 0.0, 17.15], [13.06, 0.42, 17.18], [12.64, 2.52, 17.15], [9.7, -4.64, 17.18], [9.28, -2.54, 17.15], [11.38, -2.11, 17.18], [13.48, -1.7, 17.18], [8.0, 3.79, 17.2], [10.11, -6.74, 17.16], [4.64, -1.27, 17.18], [11.81, -4.22, 17.18], [6.32, 1.26, 17.23], [7.58, 2.56, 23.45], [15.13, -0.02, 23.45], [10.09, 0.03, 23.45], [10.09, 2.51, 23.41], [5.08, -2.5, 23.45], [12.64, -5.07, 23.45], [12.66, -0.01, 23.41], [12.64, 2.53, 23.44], [7.56, -2.51, 23.41], [7.61, 0.01, 23.45], [10.12, -5.03, 23.41], [10.13, -2.55, 23.45], [12.61, -2.52, 23.45], [5.06, 6.34, 1.58], [7.57, -3.78, 1.58], [7.58, 3.8, 1.57], [2.52, -1.26, 1.56], [2.53, 1.28, 1.59], [10.11, -1.25, 1.58], [10.11, 3.81, 1.57], [5.04, -1.25, 1.57], [5.05, 1.27, 1.58], [5.05, 3.81, 1.59], [7.58, -1.26, 1.59], [7.58, 1.29, 1.59], [10.09, 1.27, 1.59], [6.32, 5.08, 3.37], [1.26, 0.02, 3.38], [8.85, 2.56, 3.39], [8.84, 5.08, 3.37], [3.78, 0.01, 3.38], [3.79, 2.54, 3.38], [11.37, 2.54, 3.38], [6.3, -2.51, 3.37], [6.3, 0.02, 3.39], [6.31, 2.55, 3.39], [8.84, -2.52, 3.38], [8.83, 0.02, 3.39], [11.37, 0.03, 3.39], [2.52, -1.25, 5.2], [2.51, 1.28, 5.19], [10.1, 3.84, 5.18], [5.02, -1.25, 5.2], [5.03, 1.28, 5.19], [5.05, 3.83, 5.17], [7.57, -3.77, 5.16], [7.55, -1.26, 5.17], [7.58, 1.29, 5.18], [7.58, 3.85, 5.18], [10.1, -1.25, 5.16], [10.12, 1.29, 5.2], [12.66, 1.29, 5.18], [3.74, 0.01, 7.02], [3.75, 2.59, 6.97], [6.27, -2.51, 7.03], [6.29, 0.0, 6.94], [6.29, 2.58, 6.94], [6.34, 5.1, 7.05], [8.78, -2.53, 6.96], [8.84, -0.02, 6.94], [8.84, 2.61, 6.93], [8.84, 5.1, 7.08], [11.42, 0.03, 6.97], [11.41, 2.61, 6.95], [8.86, -5.04, 7.01], [5.04, 1.39, 8.68], [5.01, 3.89, 8.86], [7.57, -1.32, 8.85], [7.57, 1.2, 8.64], [7.57, 3.72, 8.75], [2.59, -1.44, 9.25], [10.02, -1.29, 8.77], [10.13, 1.39, 8.53], [10.01, 4.04, 9.25], [5.06, -1.16, 8.79], [12.72, 1.35, 8.83], [7.54, -3.78, 8.82], [10.04, -3.71, 8.76], [6.3, 2.51, 10.46], [13.36, 0.23, 10.96], [8.9, 1.97, 10.42], [3.84, 0.39, 10.41], [11.03, 0.17, 10.3], [11.39, 2.51, 10.58], [7.08, -2.69, 10.96], [6.38, 0.05, 10.47], [8.93, -4.79, 10.69], [8.78, -0.58, 10.94], [11.37, -2.19, 10.88], [8.06, 4.14, 11.06], [4.71, -1.66, 11.16]], "top_of_the_easiest_route_A": [[10.54, 2.14, 19.23], [12.64, 2.53, 19.19], [7.21, -2.96, 19.23], [9.26, -2.53, 19.24], [8.89, -0.43, 19.23], [10.96, -0.0, 19.24], [13.02, 0.43, 19.23], [10.11, -6.74, 19.23], [9.68, -4.68, 19.23], [11.78, -4.2, 19.31], [11.34, -2.1, 19.23], [13.5, -1.66, 19.32], [8.01, 3.84, 19.24], [10.11, 4.21, 19.23], [4.63, -1.31, 19.24], [6.72, -0.87, 19.32], [6.32, 1.26, 19.27], [8.45, 1.66, 19.31], [6.32, 1.26, 21.86], [13.81, -1.35, 21.41], [8.88, -1.25, 21.75], [8.76, 1.35, 21.41], [8.83, 3.83, 21.75], [11.39, -6.36, 21.75], [11.34, -1.28, 21.75], [11.37, 1.24, 21.68], [6.3, -3.79, 21.67], [6.41, -1.18, 21.41], [13.93, 1.26, 21.67], [8.85, -3.77, 21.68], [11.46, -3.88, 21.41], [4.25, 0.85, 12.97], [6.3, 1.26, 12.99], [5.88, 3.42, 13.0], [7.97, 3.79, 13.0], [2.47, -1.63, 13.01], [4.59, -1.28, 12.98], [6.74, -0.84, 12.99], [8.83, -0.4, 12.92], [8.35, 1.69, 13.0], [10.51, 2.11, 12.98], [10.05, 4.13, 12.97], [7.14, -2.94, 12.95], [9.25, -2.56, 12.96], [11.36, -2.11, 12.96], [10.92, 0.04, 12.99], [13.04, 0.42, 13.01], [12.61, 2.51, 13.0], [9.64, -4.65, 12.95], [6.3, 1.26, 15.09], [8.4, 1.68, 15.05], [7.98, 3.8, 15.07], [10.09, 4.21, 15.02], [4.62, -1.27, 15.04], [6.72, -0.84, 15.04], [8.83, -0.43, 15.06], [10.93, -0.0, 15.03], [10.5, 2.11, 15.08], [12.62, 2.53, 15.03], [7.14, -2.94, 15.05], [9.25, -2.53, 15.01], [11.36, -2.11, 15.05], [5.88, 3.37, 15.05], [13.03, 0.42, 15.08], [2.51, -1.68, 15.04], [9.68, -4.62, 15.07], [4.2, 0.84, 15.03], [8.41, 1.68, 17.18], [10.52, 2.11, 17.19], [10.1, 4.21, 17.15], [7.16, -2.95, 17.18], [6.74, -0.84, 17.18], [8.84, -0.42, 17.19], [10.94, 0.01, 17.15], [13.05, 0.42, 17.2], [12.64, 2.53, 17.15], [9.69, -4.63, 17.19], [9.26, -2.54, 17.15], [11.37, -2.11, 17.18], [13.48, -1.69, 17.18], [7.99, 3.79, 17.2], [10.1, -6.74, 17.16], [4.63, -1.26, 17.18], [11.8, -4.21, 17.18], [6.31, 1.26, 17.23], [7.6, 2.55, 23.44], [15.15, -0.02, 23.44], [10.11, 0.02, 23.45], [10.11, 2.5, 23.41], [5.11, -2.51, 23.44], [12.66, -5.09, 23.44], [12.68, -0.02, 23.4], [12.66, 2.53, 23.43], [7.58, -2.52, 23.41], [7.63, 0.0, 23.44], [10.14, -5.04, 23.4], [10.15, -2.56, 23.44], [12.63, -2.53, 23.44], [5.1, 6.32, 1.57], [7.61, -3.8, 1.57], [7.62, 3.78, 1.56], [2.56, -1.27, 1.56], [2.57, 1.27, 1.58], [10.14, -1.27, 1.57], [10.15, 3.8, 1.56], [5.08, -1.26, 1.56], [5.09, 1.25, 1.57], [5.09, 3.8, 1.58], [7.62, -1.28, 1.58], [7.62, 1.27, 1.57], [10.14, 1.25, 1.58], [6.38, 5.05, 3.36], [1.32, 0.0, 3.37], [8.91, 2.53, 3.37], [8.9, 5.05, 3.36], [3.84, -0.01, 3.38], [3.85, 2.52, 3.38], [11.42, 2.52, 3.36], [6.37, -2.54, 3.36], [6.37, -0.01, 3.37], [6.37, 2.52, 3.37], [8.9, -2.54, 3.38], [8.9, -0.01, 3.37], [11.43, 0.0, 3.37], [2.59, -1.29, 5.16], [2.59, 1.26, 5.18], [10.18, 3.79, 5.17], [5.13, -1.28, 5.16], [5.12, 1.25, 5.16], [5.13, 3.8, 5.16], [7.63, -3.8, 5.17], [7.64, -1.27, 5.16], [7.67, 1.25, 5.16], [7.66, 3.78, 5.16], [10.18, -1.26, 5.16], [10.18, 1.25, 5.17], [12.7, 1.26, 5.16], [3.88, -0.04, 6.93], [3.87, 2.57, 6.93], [6.39, -2.54, 7.0], [6.42, -0.02, 6.96], [6.41, 2.51, 6.92], [6.41, 5.05, 6.97], [8.89, -2.52, 6.96], [8.95, -0.03, 6.98], [8.96, 2.51, 6.97], [8.94, 5.04, 6.98], [11.49, 0.02, 6.99], [11.43, 2.54, 7.0], [8.91, -5.09, 6.94], [5.15, 1.32, 8.65], [5.2, 3.8, 8.82], [7.69, -1.32, 8.83], [7.7, 1.18, 8.78], [7.68, 3.71, 8.65], [2.69, -1.34, 8.89], [10.27, -1.24, 8.78], [10.18, 1.28, 8.78], [10.17, 3.94, 8.97], [5.14, -1.23, 8.76], [12.81, 1.28, 8.77], [7.64, -3.84, 8.8], [10.18, -3.82, 8.56], [6.36, 2.41, 10.49], [14.93, -0.38, 10.77], [8.93, -0.18, 10.83], [8.86, 2.51, 10.46], [3.82, 0.43, 10.38], [11.56, 0.11, 10.43], [11.4, 2.5, 10.56], [6.77, -2.65, 10.88], [6.35, -0.06, 10.46], [8.97, -5.15, 10.62], [9.14, -2.67, 10.34], [11.48, -2.22, 10.94], [4.49, -1.67, 11.14]]}, "run_times": ["search for forms and paths on the learned potential PET-MAD, 20 runs (107 to 178 atoms): 1 to 5,309 s each on 8 vCPUs (AMD EPYC, AMD EPYC 9755, Intel Xeon).", "search for forms and paths on the learned potential PET-MAD, 2 runs (176 to 178 atoms): 6,325 to 10,925 s each on 16 vCPUs (AMD EPYC 9755).", "force constants on the learned potential PET-MAD, from which DFT's optimiser starts, 35 runs (176 to 178 atoms): 65 to 229 s each on 8 vCPUs (AMD EPYC 9755).", "r²SCAN relaxations of forms, paths and saddles in the DFT code, 40 runs (176 to 178 atoms): 24 to 175 s each on one H100.", "r²SCAN single point, with a search for lower electronic states, in the DFT code, 27 runs (107 to 178 atoms): 31 to 90 s each on one H100.", "PBEsol stresses of the perfect crystal, for its lattice, in the DFT code (1 atoms): 4 s on 16 vCPUs (AMD EPYC).", "PBEsol single point, with a search for lower electronic states, in the DFT code, 15 runs (107 to 178 atoms): 25 to 50 s each on one H100.", "RPBE stresses of the perfect crystal, for its lattice, in the DFT code (1 atoms): 5 s on 16 vCPUs (AMD EPYC).", "RPBE single point, with a search for lower electronic states, in the DFT code, 15 runs (107 to 178 atoms): 26 to 49 s each on one H100.", "r²SCAN single point, with a search for lower electronic states, in the DFT code (177 atoms): 82 s on one H200.", "PBEsol single point, with a search for lower electronic states, in the DFT code (177 atoms): 43 s on one H200.", "RPBE single point, with a search for lower electronic states, in the DFT code (177 atoms): 40 s on one H200.", "r²SCAN relaxations of forms, paths and saddles in the DFT code, 8 runs (107 to 108 atoms): 292 to 1,163 s each on 16 vCPUs (AMD EPYC 9755, Intel Xeon 6975P-C, Intel Xeon Platinum 8124M)."]}